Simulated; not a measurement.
{"series": "Core levels after adsorption of InMe3 on the metals, nitrides and oxides that meet in selective deposition", "what_changes": "the surface", "about": "These values are gathered from the members' own records, and the series may have further members that aren't given here. A pair of members is compared in the methods that have both. The methods disagree on it if two put it in opposite orders, each by more than any stated margin, and it's otherwise too close to tell if one is within that margin. Signs are counted likewise. A percentage is null where the mean size is within the margin. Agreement between methods doesn't show that they're right.", "quantities": [{"quantity": "In 3d5/2 binding energy from the Fermi level, in eV", "methods_and_checks": ["Plane-wave PAW DFT in VASP 6.6.1, as the difference of total energies with and without a core hole, corrected on a surface for the hole's periodic images. Each functional takes the same structure, which r²SCAN+rVV10 in our DFT code relaxed, mostly from a learned potential's proposal. Each element's binding energies are tied to one measured line, so the functionals' agreement on their size shows little, and it's their changes between members that test them. The runs have a frozen core, and on our test molecules r²SCAN's 2p shifts of Al, Si, P and S were on average 6 to 7% larger than all-electron PySCF's, by up to 0.6 eV, and some metals' were off by as large a share or more. A small shift whose initial- and final-state parts nearly cancel can be off by a larger one. A member with unlike atoms of an element gives the sort that its note names. Unless the quantity names an element, that atom can be of another element from one member to the next, as the one that binds comes first. Outside metals each face has its own zero, its vacuum level, so a change of binding energy between faces includes that of their potentials, and spectra wouldn't show it as it stands. Members can differ in their site and coverage, and their own records have the known errors."], "members": [{"member": "bare Cu(111)", "note": "3d5/2 of In in InMe3, bonded to 3 C, and to 3 Cu of the surface; its sort is unchecked against measurements", "r²SCAN": 443.03, "RPBE": 443.09, "PBEsol": 443.07}, {"member": "Ru(0001), with a quarter layer of O in hcp hollows (2×2)", "note": "3d5/2 of In in InMe3, bonded to 3 C, and to 3 Ru of the surface; its sort is unchecked against measurements", "r²SCAN": 443.03, "RPBE": 443.06, "PBEsol": 443.05}, {"member": "bare Mo(110)", "note": "3d5/2 of In in InMe3, bonded to 3 C, and to 3 Mo of the surface; its own record has a doubt; its sort is unchecked against measurements", "r²SCAN": 443.51, "RPBE": 443.53, "PBEsol": 443.54}, {"member": "Mo(110), with half a layer of O in threefold hollows (2×1)", "note": "3d5/2 of In in InMe3, bonded to 3 C, and to O of the surface; its sort is unchecked against measurements", "r²SCAN": 443.58, "RPBE": 443.59, "PBEsol": 443.53}, {"member": "bare TiN(100)", "note": "3d5/2 of In in InMe3, bonded to 3 C, and to N of the surface; its own record has a doubt; its sort is unchecked against measurements. With a hole in every cell the work function is under 2 eV, so the species probably draws too many electrons.", "r²SCAN": 445.03, "RPBE": 444.91, "PBEsol": 444.86}, {"member": "TiN(111), with a full layer of O in the places of the next N, and H on one O in three", "note": "3d5/2 of In in InMe3, bonded to 3 C, and to O of the surface; its own record has a doubt; its sort is unchecked against measurements. With a hole in every cell the work function is under 2 eV, so the species probably draws too many electrons.", "r²SCAN": 444.41, "RPBE": 444.36, "PBEsol": 444.32}], "agreement": {"margin": 0.1, "all methods": {"on_each_member's_sign": {"agree": 6, "disagree": 0}, "on_each_pair's_order": {"agree": 13, "disagree": 0, "too_close_to_tell": 2}}, "RPBE against r²SCAN": {"on_each_member's_sign": {"agree": 6, "disagree": 0}, "on_each_pair's_order": {"agree": 13, "disagree": 0, "too_close_to_tell": 2}, "mean_difference": -0.00833, "mean_absolute_difference_as_percent_of_the_mean_size": 0.0, "mean_absolute_difference_in_changes_between_members_as_percent_of_their_mean_size": 8.1}, "PBEsol against r²SCAN": {"on_each_member's_sign": {"agree": 6, "disagree": 0}, "on_each_pair's_order": {"agree": 13, "disagree": 0, "too_close_to_tell": 2}, "mean_difference": -0.0367, "mean_absolute_difference_as_percent_of_the_mean_size": 0.0, "mean_absolute_difference_in_changes_between_members_as_percent_of_their_mean_size": 10.4}}}, {"quantity": "shift from free InMe3's In bonded to 3 C, in eV", "methods_and_checks": ["Plane-wave PAW DFT in VASP 6.6.1, as the difference of total energies with and without a core hole, corrected on a surface for the hole's periodic images. Each functional takes the same structure, which r²SCAN+rVV10 in our DFT code relaxed, mostly from a learned potential's proposal. Each element's binding energies are tied to one measured line, so the functionals' agreement on their size shows little, and it's their changes between members that test them. The runs have a frozen core, and on our test molecules r²SCAN's 2p shifts of Al, Si, P and S were on average 6 to 7% larger than all-electron PySCF's, by up to 0.6 eV, and some metals' were off by as large a share or more. A small shift whose initial- and final-state parts nearly cancel can be off by a larger one. A member with unlike atoms of an element gives the sort that its note names. Unless the quantity names an element, that atom can be of another element from one member to the next, as the one that binds comes first. Outside metals each face has its own zero, its vacuum level, so a change of binding energy between faces includes that of their potentials, and spectra wouldn't show it as it stands. Members can differ in their site and coverage, and their own records have the known errors."], "members": [{"member": "bare Cu(111)", "note": "3d5/2 of In in InMe3, bonded to 3 C, and to 3 Cu of the surface; counted from free InMe3's In bonded to 3 C; its sort is unchecked against measurements", "r²SCAN": -2.61, "RPBE": -2.7, "PBEsol": -2.52}, {"member": "Ru(0001), with a quarter layer of O in hcp hollows (2×2)", "note": "3d5/2 of In in InMe3, bonded to 3 C, and to 3 Ru of the surface; counted from free InMe3's In bonded to 3 C; its sort is unchecked against measurements", "r²SCAN": -2.25, "RPBE": -2.31, "PBEsol": -2.15}, {"member": "bare Mo(110)", "note": "3d5/2 of In in InMe3, bonded to 3 C, and to 3 Mo of the surface; counted from free InMe3's In bonded to 3 C; its own record has a doubt; its sort is unchecked against measurements", "r²SCAN": -2.35, "RPBE": -2.42, "PBEsol": -2.23}, {"member": "Mo(110), with half a layer of O in threefold hollows (2×1)", "note": "3d5/2 of In in InMe3, bonded to 3 C, and to O of the surface; counted from free InMe3's In bonded to 3 C; its sort is unchecked against measurements", "r²SCAN": -1.82, "RPBE": -1.9, "PBEsol": -1.82}, {"member": "bare TiN(100)", "note": "3d5/2 of In in InMe3, bonded to 3 C, and to N of the surface; counted from free InMe3's In bonded to 3 C; its own record has a doubt; its sort is unchecked against measurements. With a hole in every cell the work function is under 2 eV, so the species probably draws too many electrons.", "r²SCAN": -2.76, "RPBE": -2.86, "PBEsol": -2.74}, {"member": "TiN(111), with a full layer of O in the places of the next N, and H on one O in three", "note": "3d5/2 of In in InMe3, bonded to 3 C, and to O of the surface; counted from free InMe3's In bonded to 3 C; its own record has a doubt; its sort is unchecked against measurements. With a hole in every cell the work function is under 2 eV, so the species probably draws too many electrons.", "r²SCAN": -2.61, "RPBE": -2.68, "PBEsol": -2.62}, {"member": "β-Si₃N₄(0001) with 6.0 NH₂ and 6.0 NH per nm²", "note": "3d5/2 of In in InMe3, bonded to 3 C, and to N of the surface; counted from free InMe3's In bonded to 3 C; its sort is unchecked against measurements", "r²SCAN": -2.84, "HSE06": -2.85, "PBEsol": -2.86}, {"member": "hydroxylated α-Al₂O₃(0001), with 15.3 bridging OH per nm²", "note": "3d5/2 of In in InMe3, bonded to 3 C, and to O of the surface; counted from free InMe3's In bonded to 3 C; its sort is unchecked against measurements", "r²SCAN": -2.03, "HSE06": -2.04, "PBEsol": -2.06}, {"member": "hydroxylated monoclinic HfO₂(-111), with 2.3 terminal OH and 2.3 bridging OH per nm²", "note": "3d5/2 of In in InMe3, bonded to 3 C, and to O of the surface; counted from free InMe3's In bonded to 3 C; its sort is unchecked against measurements", "r²SCAN": -1.06, "HSE06": -1.06, "PBEsol": -1.17}, {"member": "amorphous SiO₂ with 4.1 OH per nm²", "note": "3d5/2 of In in InMe3, bonded to 3 C, and to O of the surface; counted from free InMe3's In bonded to 3 C; its sort is unchecked against measurements", "r²SCAN": -0.81, "HSE06": -0.81, "PBEsol": -0.86}, {"member": "α-cristobalite SiO₂(101) with 4.9 single silanols per nm²", "note": "3d5/2 of In in InMe3, bonded to 3 C, and to O of the surface; counted from free InMe3's In bonded to 3 C; its sort is unchecked against measurements", "r²SCAN": -1.01, "HSE06": -1.01, "PBEsol": -1.04}, {"member": "α-cristobalite SiO₂(101) with 2.4 OSiMe₃ and 2.4 OH per nm²", "note": "3d5/2 of In in InMe3, bonded to 3 C, and to O of the surface; counted from free InMe3's In bonded to 3 C; its sort is unchecked against measurements", "r²SCAN": -1.8, "HSE06": -1.82, "PBEsol": -1.86}], "agreement": {"margin": 0.1, "all methods": {"on_each_member's_sign": {"agree": 12, "disagree": 0}, "on_each_pair's_order": {"agree": 60, "disagree": 0, "too_close_to_tell": 6}}, "PBEsol against r²SCAN": {"on_each_member's_sign": {"agree": 12, "disagree": 0}, "on_each_pair's_order": {"agree": 60, "disagree": 0, "too_close_to_tell": 6}, "mean_difference": 0.00167, "mean_absolute_difference_as_percent_of_the_mean_size": 2.7, "mean_absolute_difference_in_changes_between_members_as_percent_of_their_mean_size": 9.7}, "RPBE against r²SCAN": {"on_each_member's_sign": {"agree": 6, "disagree": 0}, "on_each_pair's_order": {"agree": 13, "disagree": 0, "too_close_to_tell": 2}, "mean_difference": -0.0783, "mean_absolute_difference_as_percent_of_the_mean_size": 3.3, "mean_absolute_difference_in_changes_between_members_as_percent_of_their_mean_size": 4.5}, "HSE06 against r²SCAN": {"on_each_member's_sign": {"agree": 6, "disagree": 0}, "on_each_pair's_order": {"agree": 14, "disagree": 0, "too_close_to_tell": 1}, "mean_difference": -0.00667, "mean_absolute_difference_as_percent_of_the_mean_size": 0.4, "mean_absolute_difference_in_changes_between_members_as_percent_of_their_mean_size": 1.0}}}, {"quantity": "C 1s binding energy from the Fermi level, in eV", "methods_and_checks": ["Plane-wave PAW DFT in VASP 6.6.1, as the difference of total energies with and without a core hole, corrected on a surface for the hole's periodic images. Each functional takes the same structure, which r²SCAN+rVV10 in our DFT code relaxed, mostly from a learned potential's proposal. Each element's binding energies are tied to one measured line, so the functionals' agreement on their size shows little, and it's their changes between members that test them. The runs have a frozen core, and on our test molecules r²SCAN's 2p shifts of Al, Si, P and S were on average 6 to 7% larger than all-electron PySCF's, by up to 0.6 eV, and some metals' were off by as large a share or more. A small shift whose initial- and final-state parts nearly cancel can be off by a larger one. A member with unlike atoms of an element gives the sort that its note names. Unless the quantity names an element, that atom can be of another element from one member to the next, as the one that binds comes first. Outside metals each face has its own zero, its vacuum level, so a change of binding energy between faces includes that of their potentials, and spectra wouldn't show it as it stands. Members can differ in their site and coverage, and their own records have the known errors."], "members": [{"member": "bare Cu(111)", "note": "1s of C in InMe3, bonded to 3 H and In; its sort is unchecked against measurements", "r²SCAN": 282.58, "RPBE": 282.68, "PBEsol": 282.68}, {"member": "Ru(0001), with a quarter layer of O in hcp hollows (2×2)", "note": "1s of C in InMe3, bonded to 3 H and In; its sort is unchecked against measurements", "r²SCAN": 282.54, "RPBE": 282.61, "PBEsol": 282.63}, {"member": "bare Mo(110)", "note": "1s of C in InMe3, bonded to 3 H and In, and to Mo of the surface; its own record has a doubt; its sort is unchecked against measurements", "r²SCAN": 283.14, "RPBE": 283.2, "PBEsol": 283.24}, {"member": "Mo(110), with half a layer of O in threefold hollows (2×1)", "note": "1s of C in InMe3, bonded to 3 H and In; the mean of 2 at 282.75 and 1 at 282.68 in r²SCAN; its sort is unchecked against measurements", "r²SCAN": 282.72, "RPBE": 282.81, "PBEsol": 282.8}, {"member": "bare TiN(100)", "note": "1s of C in InMe3, bonded to 3 H and In; its own record has a doubt; its sort is unchecked against measurements. With a hole in every cell the work function is under 2 eV, so the species probably draws too many electrons.", "r²SCAN": 284.57, "RPBE": 284.5, "PBEsol": 284.5}, {"member": "TiN(111), with a full layer of O in the places of the next N, and H on one O in three", "note": "1s of C in InMe3, bonded to 3 H and In; its own record has a doubt; its sort is unchecked against measurements. With a hole in every cell the work function is under 2 eV, so the species probably draws too many electrons.", "r²SCAN": 284.05, "RPBE": 284.13, "PBEsol": 284.13}], "agreement": {"margin": 0.1, "all methods": {"on_each_member's_sign": {"agree": 6, "disagree": 0}, "on_each_pair's_order": {"agree": 14, "disagree": 0, "too_close_to_tell": 1}}, "RPBE against r²SCAN": {"on_each_member's_sign": {"agree": 6, "disagree": 0}, "on_each_pair's_order": {"agree": 14, "disagree": 0, "too_close_to_tell": 1}, "mean_difference": 0.055, "mean_absolute_difference_as_percent_of_the_mean_size": 0.0, "mean_absolute_difference_in_changes_between_members_as_percent_of_their_mean_size": 6.3}, "PBEsol against r²SCAN": {"on_each_member's_sign": {"agree": 6, "disagree": 0}, "on_each_pair's_order": {"agree": 14, "disagree": 0, "too_close_to_tell": 1}, "mean_difference": 0.0633, "mean_absolute_difference_as_percent_of_the_mean_size": 0.0, "mean_absolute_difference_in_changes_between_members_as_percent_of_their_mean_size": 6.1}}}, {"quantity": "shift from free InMe3's C bonded to 3 H and In, in eV", "methods_and_checks": ["Plane-wave PAW DFT in VASP 6.6.1, as the difference of total energies with and without a core hole, corrected on a surface for the hole's periodic images. Each functional takes the same structure, which r²SCAN+rVV10 in our DFT code relaxed, mostly from a learned potential's proposal. Each element's binding energies are tied to one measured line, so the functionals' agreement on their size shows little, and it's their changes between members that test them. The runs have a frozen core, and on our test molecules r²SCAN's 2p shifts of Al, Si, P and S were on average 6 to 7% larger than all-electron PySCF's, by up to 0.6 eV, and some metals' were off by as large a share or more. A small shift whose initial- and final-state parts nearly cancel can be off by a larger one. A member with unlike atoms of an element gives the sort that its note names. Unless the quantity names an element, that atom can be of another element from one member to the next, as the one that binds comes first. Outside metals each face has its own zero, its vacuum level, so a change of binding energy between faces includes that of their potentials, and spectra wouldn't show it as it stands. Members can differ in their site and coverage, and their own records have the known errors."], "members": [{"member": "bare Cu(111)", "note": "1s of C in InMe3, bonded to 3 H and In; counted from free InMe3's C bonded to 3 H and In; its sort is unchecked against measurements", "r²SCAN": -1.92, "RPBE": -2.04, "PBEsol": -1.87}, {"member": "Ru(0001), with a quarter layer of O in hcp hollows (2×2)", "note": "1s of C in InMe3, bonded to 3 H and In; counted from free InMe3's C bonded to 3 H and In; its sort is unchecked against measurements", "r²SCAN": -1.6, "RPBE": -1.7, "PBEsol": -1.54}, {"member": "bare Mo(110)", "note": "1s of C in InMe3, bonded to 3 H and In, and to Mo of the surface; counted from free InMe3's C bonded to 3 H and In; its own record has a doubt; its sort is unchecked against measurements", "r²SCAN": -1.57, "RPBE": -1.68, "PBEsol": -1.49}, {"member": "Mo(110), with half a layer of O in threefold hollows (2×1)", "note": "1s of C in InMe3, bonded to 3 H and In; the mean of 2 at -1.51 and 1 at -1.57 in r²SCAN; counted from free InMe3's C bonded to 3 H and In; its sort is unchecked against measurements", "r²SCAN": -1.53, "RPBE": -1.62, "PBEsol": -1.52}, {"member": "bare TiN(100)", "note": "1s of C in InMe3, bonded to 3 H and In; counted from free InMe3's C bonded to 3 H and In; its own record has a doubt; its sort is unchecked against measurements. With a hole in every cell the work function is under 2 eV, so the species probably draws too many electrons.", "r²SCAN": -2.07, "RPBE": -2.2, "PBEsol": -2.07}, {"member": "TiN(111), with a full layer of O in the places of the next N, and H on one O in three", "note": "1s of C in InMe3, bonded to 3 H and In; counted from free InMe3's C bonded to 3 H and In; its own record has a doubt; its sort is unchecked against measurements. With a hole in every cell the work function is under 2 eV, so the species probably draws too many electrons.", "r²SCAN": -1.81, "RPBE": -1.85, "PBEsol": -1.78}, {"member": "β-Si₃N₄(0001) with 6.0 NH₂ and 6.0 NH per nm²", "note": "1s of C in InMe3, bonded to 3 H and In; counted from free InMe3's C bonded to 3 H and In; its sort is unchecked against measurements", "r²SCAN": -2.18, "HSE06": -2.19, "PBEsol": -2.2}, {"member": "hydroxylated α-Al₂O₃(0001), with 15.3 bridging OH per nm²", "note": "1s of C in InMe3, bonded to 3 H and In; counted from free InMe3's C bonded to 3 H and In; its sort is unchecked against measurements", "r²SCAN": -1.42, "HSE06": -1.44, "PBEsol": -1.44}, {"member": "hydroxylated monoclinic HfO₂(-111), with 2.3 terminal OH and 2.3 bridging OH per nm²", "note": "1s of C in InMe3, bonded to 3 H and In, and to Hf of the surface; counted from free InMe3's C bonded to 3 H and In; its sort is unchecked against measurements", "r²SCAN": -0.9, "HSE06": -0.87, "PBEsol": -0.94}, {"member": "amorphous SiO₂ with 4.1 OH per nm²", "note": "1s of C in InMe3, bonded to 3 H and In; the mean of 1 at -0.70 and 2 at -0.34 in r²SCAN; counted from free InMe3's C bonded to 3 H and In; its sort is unchecked against measurements", "r²SCAN": -0.46, "HSE06": -0.46, "PBEsol": -0.5}, {"member": "α-cristobalite SiO₂(101) with 4.9 single silanols per nm²", "note": "1s of C in InMe3, bonded to 3 H and In; counted from free InMe3's C bonded to 3 H and In; its sort is unchecked against measurements", "r²SCAN": -0.75, "HSE06": -0.76, "PBEsol": -0.8}, {"member": "α-cristobalite SiO₂(101) with 2.4 OSiMe₃ and 2.4 OH per nm²", "note": "1s of C in InMe3, bonded to 3 H and In; counted from free InMe3's C bonded to 3 H and In; its sort is unchecked against measurements", "r²SCAN": -1.44, "HSE06": -1.47, "PBEsol": -1.49}], "agreement": {"margin": 0.1, "all methods": {"on_each_member's_sign": {"agree": 12, "disagree": 0}, "on_each_pair's_order": {"agree": 55, "disagree": 0, "too_close_to_tell": 11}}, "PBEsol against r²SCAN": {"on_each_member's_sign": {"agree": 12, "disagree": 0}, "on_each_pair's_order": {"agree": 55, "disagree": 0, "too_close_to_tell": 11}, "mean_difference": 0.000833, "mean_absolute_difference_as_percent_of_the_mean_size": 2.5, "mean_absolute_difference_in_changes_between_members_as_percent_of_their_mean_size": 8.7}, "RPBE against r²SCAN": {"on_each_member's_sign": {"agree": 6, "disagree": 0}, "on_each_pair's_order": {"agree": 12, "disagree": 0, "too_close_to_tell": 3}, "mean_difference": -0.0983, "mean_absolute_difference_as_percent_of_the_mean_size": 5.6, "mean_absolute_difference_in_changes_between_members_as_percent_of_their_mean_size": 13.9}, "HSE06 against r²SCAN": {"on_each_member's_sign": {"agree": 6, "disagree": 0}, "on_each_pair's_order": {"agree": 14, "disagree": 0, "too_close_to_tell": 1}, "mean_difference": -0.00667, "mean_absolute_difference_as_percent_of_the_mean_size": 1.4, "mean_absolute_difference_in_changes_between_members_as_percent_of_their_mean_size": 3.2}}}, {"quantity": "shift from the substrate's own line, of a surface atom that the species has changed, in eV", "methods_and_checks": ["Plane-wave PAW DFT in VASP 6.6.1, as the difference of total energies with and without a core hole, corrected on a surface for the hole's periodic images. Each functional takes the same structure, which r²SCAN+rVV10 in our DFT code relaxed, mostly from a learned potential's proposal. Each element's binding energies are tied to one measured line, so the functionals' agreement on their size shows little, and it's their changes between members that test them. The runs have a frozen core, and on our test molecules r²SCAN's 2p shifts of Al, Si, P and S were on average 6 to 7% larger than all-electron PySCF's, by up to 0.6 eV, and some metals' were off by as large a share or more. A small shift whose initial- and final-state parts nearly cancel can be off by a larger one. A member with unlike atoms of an element gives the sort that its note names. Unless the quantity names an element, that atom can be of another element from one member to the next, as the one that binds comes first. Outside metals each face has its own zero, its vacuum level, so a change of binding energy between faces includes that of their potentials, and spectra wouldn't show it as it stands. Members can differ in their site and coverage, and their own records have the known errors."], "members": [{"member": "bare Cu(111)", "note": "2p3/2 of surface Cu bonded to 9 Cu, and to In of the species; its sort is unchecked against measurements", "r²SCAN": -0.16, "RPBE": -0.17, "PBEsol": -0.18}, {"member": "Ru(0001), with a quarter layer of O in hcp hollows (2×2)", "note": "3d5/2 of surface Ru bonded to O and 9 Ru, and to In of the species; its sort is unchecked against measurements", "r²SCAN": 0.07, "RPBE": 0.06, "PBEsol": 0.07}, {"member": "bare Mo(110)", "note": "3d5/2 of surface Mo bonded to H and 10 Mo, and to C of the species; its own record has a doubt; its sort is unchecked against measurements", "r²SCAN": 0.07, "RPBE": 0.03, "PBEsol": 0.03}, {"member": "bare TiN(100)", "note": "1s of surface N bonded to 5 Ti, and to In of the species; its sort is unchecked against measurements", "r²SCAN": -0.12, "RPBE": -0.12, "PBEsol": -0.12}, {"member": "β-Si₃N₄(0001) with 6.0 NH₂ and 6.0 NH per nm²", "note": "1s of surface N bonded to 2 H and Si, and to In of the species; its sort is unchecked against measurements", "r²SCAN": 1.97, "HSE06": 1.98, "PBEsol": 1.82}, {"member": "hydroxylated α-Al₂O₃(0001), with 15.3 bridging OH per nm²", "note": "1s of surface O bonded to H and 2 Al, and to In of the species; its sort is unchecked against measurements", "r²SCAN": 1.65, "HSE06": 1.67, "PBEsol": 1.52}, {"member": "hydroxylated monoclinic HfO₂(-111), with 2.3 terminal OH and 2.3 bridging OH per nm²", "note": "4f7/2 of surface Hf bonded to 6 O, and to C of the species; its sort is unchecked against measurements", "r²SCAN": -0.04, "HSE06": -0.04, "PBEsol": -0.04}, {"member": "amorphous SiO₂ with 4.1 OH per nm²", "note": "1s of surface O bonded to H and Si, and to In of the species; its sort is unchecked against measurements", "r²SCAN": 0.6, "HSE06": 0.62, "PBEsol": 0.53}, {"member": "α-cristobalite SiO₂(101) with 4.9 single silanols per nm²", "note": "1s of surface O bonded to H and Si, and to In of the species; its sort is unchecked against measurements", "r²SCAN": 0.8, "HSE06": 0.8, "PBEsol": 0.73}, {"member": "α-cristobalite SiO₂(101) with 2.4 OSiMe₃ and 2.4 OH per nm²", "note": "1s of surface O bonded to H and Si, and to In of the species; its sort is unchecked against measurements", "r²SCAN": 0.97, "HSE06": 0.96, "PBEsol": 0.89}], "agreement": {"margin": 0.1, "all methods": {"on_each_member's_sign": {"agree": 7, "disagree": 0, "too_close_to_tell": 3}, "on_each_pair's_order": {"agree": 41, "disagree": 0, "too_close_to_tell": 4}}, "PBEsol against r²SCAN": {"on_each_member's_sign": {"agree": 7, "disagree": 0, "too_close_to_tell": 3}, "on_each_pair's_order": {"agree": 41, "disagree": 0, "too_close_to_tell": 4}, "mean_difference": -0.056, "mean_absolute_difference_as_percent_of_the_mean_size": 8.7, "mean_absolute_difference_in_changes_between_members_as_percent_of_their_mean_size": 7.2}, "HSE06 against r²SCAN": {"on_each_member's_sign": {"agree": 5, "disagree": 0, "too_close_to_tell": 1}, "on_each_pair's_order": {"agree": 15, "disagree": 0}, "mean_difference": 0.00667, "mean_absolute_difference_as_percent_of_the_mean_size": 1.0, "mean_absolute_difference_in_changes_between_members_as_percent_of_their_mean_size": 1.6}, "RPBE against r²SCAN": {"on_each_member's_sign": {"agree": 2, "disagree": 0, "too_close_to_tell": 2}, "on_each_pair's_order": {"agree": 4, "disagree": 0, "too_close_to_tell": 2}, "mean_difference": -0.015, "mean_absolute_difference_as_percent_of_the_mean_size": 14.3, "mean_absolute_difference_in_changes_between_members_as_percent_of_their_mean_size": 13.6}}}, {"quantity": "In 3d5/2 binding energy from the clean face's vacuum level, in eV", "methods_and_checks": ["Plane-wave PAW DFT in VASP 6.6.1, as the difference of total energies with and without a core hole, corrected on a surface for the hole's periodic images. Each functional takes the same structure, which r²SCAN+rVV10 in our DFT code relaxed, mostly from a learned potential's proposal. Each element's binding energies are tied to one measured line, so the functionals' agreement on their size shows little, and it's their changes between members that test them. The runs have a frozen core, and on our test molecules r²SCAN's 2p shifts of Al, Si, P and S were on average 6 to 7% larger than all-electron PySCF's, by up to 0.6 eV, and some metals' were off by as large a share or more. A small shift whose initial- and final-state parts nearly cancel can be off by a larger one. A member with unlike atoms of an element gives the sort that its note names. Unless the quantity names an element, that atom can be of another element from one member to the next, as the one that binds comes first. Outside metals each face has its own zero, its vacuum level, so a change of binding energy between faces includes that of their potentials, and spectra wouldn't show it as it stands. Members can differ in their site and coverage, and their own records have the known errors."], "members": [{"member": "β-Si₃N₄(0001) with 6.0 NH₂ and 6.0 NH per nm²", "note": "3d5/2 of In in InMe3, bonded to 3 C, and to N of the surface; its sort is unchecked against measurements", "r²SCAN": 447.66, "HSE06": 447.65, "PBEsol": 447.64}, {"member": "hydroxylated α-Al₂O₃(0001), with 15.3 bridging OH per nm²", "note": "3d5/2 of In in InMe3, bonded to 3 C, and to O of the surface; its sort is unchecked against measurements", "r²SCAN": 448.46, "HSE06": 448.45, "PBEsol": 448.44}, {"member": "hydroxylated monoclinic HfO₂(-111), with 2.3 terminal OH and 2.3 bridging OH per nm²", "note": "3d5/2 of In in InMe3, bonded to 3 C, and to O of the surface; its sort is unchecked against measurements", "r²SCAN": 449.43, "HSE06": 449.44, "PBEsol": 449.33}, {"member": "amorphous SiO₂ with 4.1 OH per nm²", "note": "3d5/2 of In in InMe3, bonded to 3 C, and to O of the surface; its sort is unchecked against measurements", "r²SCAN": 449.68, "HSE06": 449.68, "PBEsol": 449.65}, {"member": "α-cristobalite SiO₂(101) with 4.9 single silanols per nm²", "note": "3d5/2 of In in InMe3, bonded to 3 C, and to O of the surface; its sort is unchecked against measurements", "r²SCAN": 449.49, "HSE06": 449.48, "PBEsol": 449.46}, {"member": "α-cristobalite SiO₂(101) with 2.4 OSiMe₃ and 2.4 OH per nm²", "note": "3d5/2 of In in InMe3, bonded to 3 C, and to O of the surface; its sort is unchecked against measurements", "r²SCAN": 448.7, "HSE06": 448.67, "PBEsol": 448.65}], "agreement": {"margin": 0.1, "all methods": {"on_each_member's_sign": {"agree": 6, "disagree": 0}, "on_each_pair's_order": {"agree": 14, "disagree": 0, "too_close_to_tell": 1}}, "HSE06 against r²SCAN": {"on_each_member's_sign": {"agree": 6, "disagree": 0}, "on_each_pair's_order": {"agree": 14, "disagree": 0, "too_close_to_tell": 1}, "mean_difference": -0.00833, "mean_absolute_difference_as_percent_of_the_mean_size": 0.0, "mean_absolute_difference_in_changes_between_members_as_percent_of_their_mean_size": 1.7}, "PBEsol against r²SCAN": {"on_each_member's_sign": {"agree": 6, "disagree": 0}, "on_each_pair's_order": {"agree": 14, "disagree": 0, "too_close_to_tell": 1}, "mean_difference": -0.0417, "mean_absolute_difference_as_percent_of_the_mean_size": 0.0, "mean_absolute_difference_in_changes_between_members_as_percent_of_their_mean_size": 3.5}}}, {"quantity": "C 1s binding energy from the clean face's vacuum level, in eV", "methods_and_checks": ["Plane-wave PAW DFT in VASP 6.6.1, as the difference of total energies with and without a core hole, corrected on a surface for the hole's periodic images. Each functional takes the same structure, which r²SCAN+rVV10 in our DFT code relaxed, mostly from a learned potential's proposal. Each element's binding energies are tied to one measured line, so the functionals' agreement on their size shows little, and it's their changes between members that test them. The runs have a frozen core, and on our test molecules r²SCAN's 2p shifts of Al, Si, P and S were on average 6 to 7% larger than all-electron PySCF's, by up to 0.6 eV, and some metals' were off by as large a share or more. A small shift whose initial- and final-state parts nearly cancel can be off by a larger one. A member with unlike atoms of an element gives the sort that its note names. Unless the quantity names an element, that atom can be of another element from one member to the next, as the one that binds comes first. Outside metals each face has its own zero, its vacuum level, so a change of binding energy between faces includes that of their potentials, and spectra wouldn't show it as it stands. Members can differ in their site and coverage, and their own records have the known errors."], "members": [{"member": "β-Si₃N₄(0001) with 6.0 NH₂ and 6.0 NH per nm²", "note": "1s of C in InMe3, bonded to 3 H and In; its sort is unchecked against measurements", "r²SCAN": 287.17, "HSE06": 287.2, "PBEsol": 287.27}, {"member": "hydroxylated α-Al₂O₃(0001), with 15.3 bridging OH per nm²", "note": "1s of C in InMe3, bonded to 3 H and In; its sort is unchecked against measurements", "r²SCAN": 287.93, "HSE06": 287.95, "PBEsol": 288.04}, {"member": "hydroxylated monoclinic HfO₂(-111), with 2.3 terminal OH and 2.3 bridging OH per nm²", "note": "1s of C in InMe3, bonded to 3 H and In, and to Hf of the surface; its sort is unchecked against measurements", "r²SCAN": 288.44, "HSE06": 288.51, "PBEsol": 288.53}, {"member": "amorphous SiO₂ with 4.1 OH per nm²", "note": "1s of C in InMe3, bonded to 3 H and In; the mean of 1 at 288.65 and 2 at 289.01 in r²SCAN; its sort is unchecked against measurements", "r²SCAN": 288.89, "HSE06": 288.92, "PBEsol": 288.97}, {"member": "α-cristobalite SiO₂(101) with 4.9 single silanols per nm²", "note": "1s of C in InMe3, bonded to 3 H and In; its sort is unchecked against measurements", "r²SCAN": 288.6, "HSE06": 288.62, "PBEsol": 288.68}, {"member": "α-cristobalite SiO₂(101) with 2.4 OSiMe₃ and 2.4 OH per nm²", "note": "1s of C in InMe3, bonded to 3 H and In; its sort is unchecked against measurements", "r²SCAN": 287.91, "HSE06": 287.92, "PBEsol": 287.98}], "agreement": {"margin": 0.1, "all methods": {"on_each_member's_sign": {"agree": 6, "disagree": 0}, "on_each_pair's_order": {"agree": 14, "disagree": 0, "too_close_to_tell": 1}}, "HSE06 against r²SCAN": {"on_each_member's_sign": {"agree": 6, "disagree": 0}, "on_each_pair's_order": {"agree": 14, "disagree": 0, "too_close_to_tell": 1}, "mean_difference": 0.03, "mean_absolute_difference_as_percent_of_the_mean_size": 0.0, "mean_absolute_difference_in_changes_between_members_as_percent_of_their_mean_size": 3.0}, "PBEsol against r²SCAN": {"on_each_member's_sign": {"agree": 6, "disagree": 0}, "on_each_pair's_order": {"agree": 14, "disagree": 0, "too_close_to_tell": 1}, "mean_difference": 0.0883, "mean_absolute_difference_as_percent_of_the_mean_size": 0.0, "mean_absolute_difference_in_changes_between_members_as_percent_of_their_mean_size": 2.4}}}]}